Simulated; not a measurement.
{"formula": "NbVCo2", "space_group": "P4/mmm", "property": "relaxed structure and formation energy", "method": {"name": "r²SCAN", "program": "dft", "known_error": "On magnetic metals in our tests, it missed measured formation enthalpies by 0.08 eV per atom and volumes by 2% on average. Its competing phases and elements may have used any of our builds. Put on one zero, their energies agreed within 0.13 meV per atom in nine of ten, but about one magnetic run in fifty ended in another state."}, "notes": ["A learned potential took the relaxation's first steps, and DFT finished it. No distortion of lower symmetry was looked for, except any that an order of spins or orbitals brings, so the crystal may be unstable against one.", "The hull is built from a list of measured and predicted phases of these elements, in the same method. Most of those were relaxed by a learned potential and then loosely by DFT, which in a few left the potential's cell as it was.", "In our tests the cohesive energies of 22 transition metals missed by 0.4 eV per atom on average, and a compound carries its elements' errors in proportion.", "The states at the Fermi level are averaged over about 0.1 eV.", "The formation energy is relative to bcc Nb, bcc V and ferromagnetic fcc Co (lower in r²SCAN than its usual form).", "Our list of phases has no other structure of this formula, so none was compared.", "r²SCAN puts the magnetic metals Cr, Fe and Co too low in energy beside many of their compounds, so one that has been made can seem unstable, most of all where that element is among its competing phases. In our tests, the formation energies of CoSb, Co₂P, Zr₂Co, HfCo₂, FeGe, FeSi and Cr₃Si lay about 0.1 to 0.2 eV per atom above measured ones, but those of Pt's alloys with Cr or Fe (CrPt₃, FePt, FePt₃ and Fe₃Pt) lay about as far below.", "r²SCAN can give a metal moments that are too large, or that the real one lacks, and can choose the wrong order."], "caution": "Some of these results are doubtful; see the notes after them.", "structure": {"cell": {"a": 2.978, "c": 6.021}, "sites": [["Nb", "1a", 0, 0, 0], ["V", "1b", 0, 0, 0.5], ["Co", "2h", 0.5, 0.5, 0.2682]], "relaxed_in": "r²SCAN", "before_relaxation": {"source": "a calculated one from the Alexandria database", "space_group": "P4/mmm", "cell": {"a": 2.826, "c": 6.548}, "sites": [["Nb", "1a", 0, 0, 0], ["V", "1b", 0, 0, 0.5], ["Co", "2h", 0.5, 0.5, 0.294]]}}, "values": {"formation_energy_eV_per_atom": -0.116, "energy_above_hull_meV_per_atom": 26, "cohesive_energy_eV_per_atom": 5.25, "band_gap_eV": 0.0, "states_at_fermi_level_per_eV_per_atom": 0.46, "unenhanced_sommerfeld_coefficient_mJ_per_K2_per_mol_of_atoms": 1.09, "density_g_per_cm3": 8.14, "volume_Å3_per_atom": 13.35, "magnetic_order": "ferromagnetic", "kind_of_order_is_decided_in_this_method": false, "net_moment_μB_per_formula_unit": 3.86, "dimensions_of_bonding": 3, "is_polar": false, "nearest_neighbours_Å": {"V–Co": 2.53, "Nb–Co": 2.65}, "neighbours": {"Nb": "8 Co at 2.65 Å, 4 Nb at 2.98 Å and 2 V at 3.01 Å", "V": "8 Co at 2.53 Å, 4 V at 2.98 Å and 2 Nb at 3.01 Å", "Co": "4 V at 2.53 Å, 4 Nb at 2.65 Å and 5 Co (1 at 2.79 and 4 at 2.98 Å)"}, "lowest_mixture_of_other_formulas": [{"formula": "NbCo", "space_group": "Pm-3m", "share_of_atoms": 0.5, "formation_energy_eV_per_atom": -0.127, "structure_is_from": "the Materials Project"}, {"formula": "VCo", "space_group": "Pm-3m", "share_of_atoms": 0.5, "formation_energy_eV_per_atom": -0.155, "structure_is_from": "the Materials Project"}], "energy_above_that_mixture_meV_per_atom": 26}, "notes_on_the_results": {"notes": ["The magnetic order is undecided, since the lowest states are too close to rank with confidence."]}, "run_times": {"relaxation_and_ground_state": ["The learned potential PET-OMat, first guess at the structure, which DFT may not use (4 atoms): 6 s on 4 vCPUs (Intel Xeon).", "r²SCAN single point, 24 runs: from 5 s (4 atoms, 192 k-points, spin-polarised) to 19 s (8 atoms, 400 k-points, spin-polarised, light settings) on 4 vCPUs (AMD EPYC), summing to 3.8 min.", "r²SCAN single point, 3 runs (spin-polarised): from 13 s (8 atoms, 840 k-points) to 22 s (16 atoms, 256 k-points, light settings) on 16 vCPUs (AMD EPYC), summing to 48 s.", "r²SCAN relaxation, 7 runs (4 atoms, spin-polarised): from 8 s (648 k-points, 4 steps) to 26 s (648 k-points, 8 steps) on 4 vCPUs (AMD EPYC), summing to 2.1 min.", "r²SCAN relaxation, 8 runs (spin-polarised): from 10 s (8 atoms, 360 k-points, 2 steps) to 26 s (16 atoms, 168 k-points, 6 steps) on 16 vCPUs (AMD EPYC), summing to 2.4 min.", "r²SCAN single point with band energies (4 atoms, 3,872 k-points, bands at 364 k-points, spin-polarised): 12 s on 16 vCPUs (AMD EPYC).", "Together these used 77 vCPU-minutes."]}}